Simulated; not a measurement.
{"formula": "Cs6Au2H3Cl", "space_group": "C2/m", "property": "orbital make-up of the electronic states", "method": {"name": "r²SCAN+rVV10, with Löwdin's projections of the states", "program": "our DFT code", "known_error": "In our tests on 61 crystals, our DFT code and VASP agreed within 0.05 eV on a centre and 1 point on a share nine times in ten, but another choice of orbitals often changes a share by 10 to 60% of itself, and typically moves a centre by 0.1 eV, or by 0.3 for an early metal's d and 0.7 for a metal's p."}, "notes": ["Our DFT code projects the states on free atoms' orbitals, made orthogonal by Löwdin's method, and our own script averages over energy, so counts and shares are approximate.", "A shell's centre is the mean energy of the middle 80% of its filled states, over all its element's atoms, and its marks are the means around their 10% and 90% points. Its count includes its share of the bonds, so a formally empty shell has one too.", "Energies are from the valence-band top, and states are counted down to −12 eV, or −17 for Cs 5p and Cl 3p. A shell may have gaps between its marks, so its centre is a mean and needn't be a level. Weight in a distant band can pull a mark far out, and the centre too.", "The shares of the highest filled and the lowest empty state are means over any states that are degenerate with them. Those within 0.3 eV can differ, since a flatter band nearby can outweigh that state.", "The empty d shell of Cs isn't projected on, so the other atoms' shares take in part of that weight.", "These states are calculated without spin–orbit coupling, which would split Au 5d and Cs 5p.", "The remaining notes are on the crystal's structure and ground state.", "In our tests on compounds of Rh, Ir, Pd, Pt or Au with oxygen or a halogen, the gap in r²SCAN+rVV10 was typically 30 to 50% narrower than HSE06's, which may itself be too wide."], "caution": "Some of these results are doubtful; see the notes after them.", "values": {"filled_shells": {"Cs 5p": {"electrons_per_atom": 6.0, "centre_eV": -9.26, "lower_mark_eV": -9.7, "upper_mark_eV": -8.9}, "Au 5d": {"electrons_per_atom": 9.9, "centre_eV": -2.86, "lower_mark_eV": -3.7, "upper_mark_eV": -2.1}, "H 1s": {"electrons_per_atom": 1.6, "centre_eV": -1.42, "lower_mark_eV": -1.9, "upper_mark_eV": -1.3}, "Cl 3p": {"electrons_per_atom": 5.8, "centre_eV": -3.81, "lower_mark_eV": -3.9, "upper_mark_eV": -3.8}}, "shares_within_0.3_eV_of_the_valence_band_top_percent": {"Au 5d": 8, "H 1s": 5, "the rest": 87}, "shares_within_0.3_eV_of_the_conduction_band_bottom_percent": {"H 1s": 2, "Cl 3p": 1, "the rest": 97}, "shares_of_the_highest_filled_state_percent": {"H 1s": 22, "Au 5d": 4, "the rest": 75}, "shares_of_the_lowest_empty_state_percent": {"Cl 3p": 1, "the rest": 99}}, "structure": {"cell": {"a": 20.664, "b": 4.806, "c": 9.163, "beta": 112.44}, "sites": [["Cs", "4i", 0.1535, 0, 0.1781], ["Cs", "4i", 0.1785, 0, 0.6336], ["Cs", "4i", 0.5094, 0, 0.7724], ["Au", "4i", 0.2934, 0, 0.0466], ["H", "2a", 0, 0, 0], ["H", "4i", 0.336, 0, 0.6028], ["Cl", "2c", 0, 0, 0.5]], "relaxed_in": "r²SCAN+rVV10", "starting_structure": "a calculated one from the Alexandria database"}, "ground_state": {"method": "r²SCAN+rVV10", "program": "our DFT code", "energy_above_hull_meV_per_atom": 26, "magnetic_order": "none"}, "notes_on_the_results": {"notes": ["The highest energy at which Cs 5p holds most of the states is −8.82 eV, and the next band begins 4.75 eV above that.", "The rest of the states lies in shells that aren't named, such as most elements' outer s, or in no orbital, as between the atoms. At the valence-band top and conduction-band bottom it is so large that the named shells are a poor description. Most metals' empty p shells aren't projected on, so their neighbours' counts and shares take in part of that weight.", "The remaining notes are on the crystal's structure and ground state.", "The crystal's relaxation moved far from the starting structure."]}, "run_times": {"this_property": ["Our DFT code, r²SCAN+rVV10 single point with density of states (12 atoms, 108 k-points, 1,008-point k-mesh for the density of states): 83 s on 16 vCPUs (Intel Xeon)."]}}